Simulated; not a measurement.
{"formula": "V3Sn", "space_group": "Pm-3n", "property": "core-level shift in X-ray photoemission", "of": {"line": "V 2p", "reference": "vanadium, in space group 229"}, "method": {"name": "r²SCAN without spin–orbit coupling, with a core electron lifted to the Fermi level on one atom in a supercell of 32 atoms, and the valence electrons relaxed (ΔSCF). Our own script subtracts the reference crystal's result", "program": "VASP 6.6.1", "known_error": "Our only tests on magnets were ten lines of Fe, Co, Ni, NiO, Co₃Sn₂S₂, CuBi₂O₄ and VN (to which r²SCAN gives moments), of which divalent Cu's lay 1.5 eV below the measured one, and the others from 0.7 below to 0.4 above, while in ionic oxides without moments most lines were about 1 eV too high."}, "notes": ["A positive shift is a higher binding energy than the reference's. The initial-state part is from the level's depth in the ground state, and the screening part is positive where the hole is screened less well than in the reference. Satellites, vibrations and surfaces are left out.", "The level's depth is from the crystal's own cell, and the screening part from two runs of the supercell with the same settings, with the hole and without. There the hole's atom is a species of its own, and the others may have softer PAW files.", "The reference was calculated at its measured structure.", "The remaining notes are on the crystal's structure and ground state.", "r²SCAN can give a metal moments that are too large, or that the real one lacks, and can choose the wrong order.", "r²SCAN's large moments on V made several metals' volumes over 5% too large in our tests."], "caution": "The crystal's structure or ground state is in some doubt; see the notes after the results.", "values": {"binding_energy_from_the_fermi_level_eV": 511.99, "binding_energy_shift_eV": null, "initial_state_part_eV": null, "screening_part_eV": -0.26, "counted_from": "the Fermi level", "reference_counted_from": "the Fermi level"}, "structure": {"cell": {"a": 5.027}, "sites": [["V", "6c", 0.25, 0, 0.5], ["Sn", "2a", 0, 0, 0]], "relaxed_in": "r²SCAN", "starting_structure": "a measured one from the Crystallography Open Database"}, "ground_state": {"method": "r²SCAN", "program": "our DFT code", "energy_above_hull_meV_per_atom": 0, "magnetic_order": "antiferromagnetic"}, "notes_on_the_results": {"notes": ["The spins were started in the crystal's antiferromagnetic order. The reference, vanadium, is calculated with no moments allowed, so any shift includes what the moments themselves do. Any shift or part of it that depends much on that choice is left out. The binding energy depends on it by as many eV as the shift does. The calculated moment on V, if it is real, would split the line into a multiplet. That is left out, since the level is averaged over both spins, so a spectrum's tallest peak may lie elsewhere. The hole changes its atom's valence moment from 1.5 to 2.9 μB. A real line then has satellites, and this is the energy of its best screened part.", "The remaining notes are on the crystal's structure and ground state.", "In its magnetic order, a distortion strains the crystal by up to 0.3% and shifts atoms by up to 0.04 Å, which is averaged out in the structure that is given."]}, "run_times": {"this_property": ["VASP, r²SCAN ground state with its core levels, 2 runs: 14 s (1 atom, 25×25×25 k-mesh) and 50 min (8 atoms, 686 k-points, spin-polarised) on 16 vCPUs (AMD EPYC).", "VASP, r²SCAN ΔSCF core-level binding energy from a ground state and a core-hole run, 2 runs: 2.9 min (27 atoms, 4×4×4 k-mesh) and 16 min (32 atoms, 54 k-points, spin-polarised) on 16 vCPUs (AMD EPYC).", "Together these used 18 vCPU-hours.", "Its runs, timed or not, include those on its reference."]}}